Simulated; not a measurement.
{"formula": "SrPb3I8", "space_group": "R-3m", "property": "orbital make-up of the electronic states", "method": {"name": "r²SCAN+rVV10, with Löwdin's projections of the states", "program": "our DFT code", "known_error": "In our tests on 61 crystals, our DFT code and VASP agreed within 0.05 eV on a centre and 1 point on a share nine times in ten, but another choice of orbitals often changes a share by 10 to 60% of itself, and typically moves a centre by 0.1 eV, or by 0.3 for an early metal's d and 0.7 for a metal's p."}, "notes": ["Our DFT code projects the states on free atoms' orbitals, made orthogonal by Löwdin's method, and our own script averages over energy, so counts and shares are approximate.", "A shell's centre is the mean energy of the middle 80% of its filled states, over all its element's atoms, and its marks are the means around their 10% and 90% points. Its count includes its share of the bonds, so a formally empty shell has one too.", "Energies are from the valence-band top, and states are counted down to −17 eV. A shell may have gaps between its marks, so its centre is a mean and needn't be a level. Weight in a distant band can pull a mark far out, and the centre too.", "The shares of the highest filled and the lowest empty state are means over any states that are degenerate with them. Those within 0.3 eV can differ, since a flatter band nearby can outweigh that state.", "The rest of the states lies in shells that aren't named, such as most elements' outer s, or in no orbital, as between the atoms. Most metals' empty p shells aren't projected on, so their neighbours' counts and shares take in part of that weight.", "The empty d shell of Sr is projected on for the shares, and not for the counts.", "The d shell of Sr is wide enough to take in part of the neighbours' states, so its weight in the filled states can be too high.", "These states are calculated without spin–orbit coupling, which would split I 5p and Pb 6p.", "The remaining notes are on the crystal's structure and ground state.", "Without spin–orbit coupling, the gap in r²SCAN+rVV10 of a halide of Tl or Pb is typically about 10% too narrow.", "With spin–orbit coupling a gap in r²SCAN+rVV10 is usually too narrow, so it needn't be nearer the real one than the gap without."], "structure": {"cell": {"a": 9.235, "c": 21.134}, "sites": [["Sr", "3a", 0, 0, 0], ["Pb", "9e", 0.5, 0, 0], ["I", "6c", 0, 0, 0.2455], ["I", "18h", 0.1651, 0.8349, 0.579]], "relaxed_in": "r²SCAN+rVV10", "starting_structure": "a calculated one from the Alexandria database"}, "values": {"filled_shells": {"Pb 6s": {"electrons_per_atom": 2.0, "centre_eV": -6.81, "lower_mark_eV": -8.4, "upper_mark_eV": -1.4}, "Pb 6p": {"electrons_per_atom": 1.6, "centre_eV": null, "lower_mark_eV": null, "upper_mark_eV": -1.5}, "I 5p": {"electrons_per_atom": 5.4, "centre_eV": -1.42, "lower_mark_eV": -2.6, "upper_mark_eV": -0.5}}, "shares_within_0.3_eV_of_the_valence_band_top_percent": {"I 5p": 83, "Pb 6s": 14, "Sr 4d": 2, "Pb 6p": 1, "the rest": 1}, "shares_within_0.3_eV_of_the_conduction_band_bottom_percent": {"Pb 6p": 75, "I 5p": 11, "the rest": 13}, "shares_of_the_highest_filled_state_percent": {"I 5p": 85, "Pb 6s": 14, "the rest": 1}, "shares_of_the_lowest_empty_state_percent": {"Pb 6p": 79, "I 5p": 6, "the rest": 15}}, "ground_state": {"method": "r²SCAN+rVV10", "program": "our DFT code", "energy_above_hull_meV_per_atom": 5, "magnetic_order": "none"}, "notes_on_the_results": {"notes": ["Part of Pb 6p lies far down, among the s bands, which pull its lower mark down to −11.0 eV, and can pull its centre too, which comes out at −3.07 eV, so neither is given as a value."]}, "run_times": {"this_property": ["Our DFT code, r²SCAN+rVV10 single point with density of states, 2 runs (12 atoms, 4×4×4 k-mesh, 8×8×8 k-mesh for the density of states): 38 to 40 s each on 16 vCPUs (Intel Xeon).", "Of these, the runs added for the analysis of the shells (methods run: r²SCAN+rVV10) used 10 vCPU-minutes.", "Of these, the runs added for the analysis of the band edges (methods run: r²SCAN+rVV10) used 11 vCPU-minutes.", "A calculation may also rest on runs that weren't added for it."]}}